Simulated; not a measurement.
{"formula": "NaF", "space_group": "Fm-3m", "property": "the elastic constants, and the bulk, shear and Young's moduli", "method": {"name": "small strains, starting from the crystal as relaxed in r²SCAN+D3", "program": "our DFT code", "run_in": "r²SCAN+D3", "as_run": ["Our DFT code strained the relaxed crystal, in r²SCAN+D3."], "in_general": "The cell is strained slightly along each independent direction, its atoms are relaxed, and the elastic constants are read from the stresses, in the ground state's own method and magnetic order. The moduli are Hill's means for a dense polycrystal at 0 K. They say how a perfect crystal gives at first, and nothing of when it yields or breaks. Our DFT code, VASP or ABINIT gives the forces and stresses, and our own scripts fit the constants to them. Outside our DFT code they also relax the atoms, and they correct VASP's stress for its cutoff."}, "notes": ["Our DFT code strained the relaxed crystal, in r²SCAN+D3."], "structure": {"cell": {"a": 4.562}, "sites": [["Na", "4a", 0, 0, 0], ["F", "4b", 0.5, 0.5, 0.5]], "relaxed_in": "r²SCAN+D3", "starting_structure": "a measured one from the Crystallography Open Database"}, "values": {"bulk_modulus_in_GPa": 58, "shear_modulus_in_GPa": 37, "Young's_modulus_in_GPa": 92}, "notes_on_the_results": {"notes": ["Elastic constants in GPa (atoms relaxed under strains of about 1%): C₁₁ = 130, C₁₂ = 21.8, C₄₄ = 29.0.", "A polycrystal, by Hill's mean: bulk modulus 57.7 GPa, shear modulus 37.3 GPa, Young's modulus 92.0 GPa, Poisson's ratio 0.23."]}, "run_times": {"this_calculation": ["Our DFT code, r²SCAN+D3 relaxation in a fixed cell for the elastic constants, 2 runs (2 atoms, 9×9×9 k-mesh, 1 step): 5 s each on 4 vCPUs (Intel Xeon)."]}}